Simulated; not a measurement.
{"formula": "Sr2AuIn2", "space_group": "C2/m", "property": "optical response and colour of a metal", "method": {"name": "r²SCAN", "program": "dft", "known_error": "In our tests on 21 metals, its reflectance near 633 nm missed the measured one by 4 percentage points in the median, but by 19 to 28 in copper, TiN and AuAl₂, and in an earlier test by 38 in VN."}, "notes": ["The spectrum is that of independent particles, without local fields or spin–orbit coupling. The free electrons' damping isn't calculated, but taken as 0.1 eV. The transitions between bands are smeared by 0.1 eV, and their lifetimes, which would smooth peaks and dips, are left out.", "A reflectance is a flat surface's at normal incidence, and the colour is that of its mirror reflection in daylight. They and ε are means over polarisations. The film is free-standing and has that mean ε, and the sunlight is AM1.5G. The sphere is far smaller than the wavelength, and a value for a range is a mean over photon energy. The dip is the lowest clear local minimum from 390 to 750 nm, and its place is only rough.", "r²SCAN puts the filled d bands of Au too high, so any transitions from them begin too low, in a true metal by some tenths of an eV.", "The lowest plasmon is taken as the first energy at which ε₁ rises through zero with an ε₂ under 2, or under 5 if that zero is sharp. The strongest peak of energy loss can lie far higher. Over 8 eV ε₁ often grazes zero, so the plasmon can be many eV wide, and another zero could have counted. Its energy hasn't been tested against measurement."], "values": {"unscreened_plasma_energy_of_free_electrons_eV": 2.8, "least_unscreened_plasma_energy_over_polarisations_eV": 1.84, "polarisation_of_plasmon_and_onset": "in the direction in which the crystal conducts best", "lowest_plasmon_eV": 10.23, "interband_onset_eV": null, "reflectance_percent": {"450 nm": 43, "550 nm": 55, "633 nm": 53, "650 nm": 53}, "permittivity_at_633_nm": {"ε1": -2.5, "ε2": 15}, "dip_in_reflectance": {"wavelength_nm": 440, "reflectance_percent": 42}, "interband_ε2": {"0.5 eV": 71, "0.75 eV": 37, "1 eV": 23, "1.25 eV": 16, "1.5 eV": 18, "2 eV": 15, "3 eV": 9.9, "5 eV": 4.7}, "plasmonic_quality_−ε1/ε2_at_633_nm": 0.16, "colour_CIELAB": {"L*": 78, "a*": -3, "b*": 10, "C*": 10}, "sunlight_absorbed_by_an_opaque_piece_percent": 43, "daylight_through_a_10_nm_film_percent": 33, "width_of_hyperbolic_range_eV": 0.0, "absorption_of_a_small_sphere_in_water_um2_per_um3": {"400 to 700 nm": 24, "700 to 1350 nm": 7.6}, "mean_interband_ε2_from_800_to_2500_nm": 29}, "structure": {"cell": {"a": 11.538, "b": 4.882, "c": 12.043, "beta": 116.8}, "sites": [["Sr", "4i", 0.0071, 0, 0.3332], ["Sr", "4i", 0.1937, 0, 0.1174], ["Au", "4i", 0.2795, 0, 0.6598], ["In", "4i", 0.3439, 0, 0.4431], ["In", "4i", 0.4861, 0, 0.1149]], "relaxed_in": "r²SCAN", "starting_structure": "a calculated one from the Alexandria database"}, "ground_state": {"method": "r²SCAN", "program": "dft", "energy_above_hull_meV_per_atom": 68, "magnetic_order": "none"}, "notes_on_the_results": {"notes": ["The free electrons' plasma energy is 2.80 eV (3.7 along b, 2.5 at 44° from c and 1.8 at 17° from a). The plasmon is given for light polarised in the direction in which the crystal conducts best. That polarisation's ε₁ first rises through zero at 2.69 eV, but with an ε₂ of 8.2 that is too damped to count as a plasmon. The lowest zero that is sharp, or has little loss, is the plasmon at 10.23 eV.", "For light polarised in the direction in which the crystal conducts best, the ε₂ of the transitions between bands is already over 1 at 0.3 eV, the lowest energy that is looked at, so no onset is given. A clear window, in which it stays under 1 just above the plasmon, is looked for only where the plasmon lies under 5 eV.", "At 633 nm, by axis, ε is −5.9 + 14i at 4° from c, −2.0 + 10i along b and 0.34 + 22i nearly perpendicular to the bc plane. Depending on the polarisation, the reflectance runs from 47 to 58%, a contrast of 10 points by the unrounded values.", "The absorption of a small sphere of it in water has no strong, clear peak between 0.5 and 5 eV, but rises to 91 μm² per μm³ by 5 eV. The sphere's plasmon needs ε₁ near −3.5 and a small ε₂.", "From 1.24 eV to 1.97 eV, ε₁ is negative for one polarisation and positive for another, and that is the widest of several such stretches. But to count as hyperbolic it has to be larger in size than ε₂ in both, and no such range is 0.05 eV wide. Within that stretch it comes nearest at 1.48 eV, where ε is −6.9 + 16i along b and 9.1 + 20i at 29° from c."]}, "run_times": {"this_property": ["r²SCAN single point with independent-particle optics (10 atoms, 240 k-points, 169 bands, k·p interpolation between the k-points): 59 s on 16 vCPUs (AMD EPYC)."]}}